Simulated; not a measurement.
{"formula": "C8H9NS", "space_group": "P2_1/c", "property": "refractive index and optical absorption", "method": {"name": "r²SCAN+rVV10 by independent particles, moved to HSE06's gap, without excitons, local fields, phonons or spin–orbit coupling", "program": "dft", "known_error": "In our tests on three crystals of molecules or rare-gas atoms the refractive index was 6 to 9% too high, partly because their relaxed cells are denser than the measured ones."}, "notes": ["Local fields, which are strong in a molecule or a molecular ion, would lower the index most along its bonds, and can halve the birefringence.", "The onsets rest on HSE06's gap, which is too narrow in such crystals, and leave out excitons, which lower a real edge and so take back much of that error, or reverse it. In our two tests, that gap lay 0.3 and 0.4 eV above the measured edge of absorption.", "The remaining notes are on the crystal's structure and ground state.", "In a crystal of molecules, the gap in r²SCAN+rVV10 was typically 35 to 45% narrower than by G₀W₀ in our tests."], "structure": {"cell": {"a": 7.054, "b": 10.783, "c": 9.635, "beta": 95.25}, "sites": [["C", "4e", 0.036, 0.0314, 0.186], ["C", "4e", 0.0747, 0.6937, 0.1145], ["C", "4e", 0.1104, 0.1458, 0.3972], ["C", "4e", 0.1455, 0.5828, 0.3285], ["C", "4e", 0.1675, 0.061, 0.2985], ["C", "4e", 0.202, 0.6636, 0.2278], ["C", "4e", 0.2452, 0.1944, 0.5122], ["C", "4e", 0.3578, -0.0018, 0.3141], ["H", "4e", 0.0774, 0.5346, 0.6095], ["H", "4e", 0.1168, 0.7563, 0.0346], ["H", "4e", 0.1151, 0.0931, 0.6536], ["H", "4e", 0.2455, 0.5569, 0.4159], ["H", "4e", 0.2978, 0.1867, 0.7258], ["H", "4e", 0.3444, 0.7022, 0.2374], ["H", "4e", 0.3482, 0.5906, 0.8687], ["H", "4e", 0.4078, 0.5211, 0.7124], ["H", "4e", 0.4651, 0.054, 0.3738], ["N", "4e", 0.2175, 0.1563, 0.6388], ["S", "4e", 0.4125, 0.203, 0.9775]], "relaxed_in": "r²SCAN+rVV10", "starting_structure": "a measured one from the Crystallography Open Database"}, "values": {"refractive_index_at_long_wavelengths": 1.83, "electronic_permittivity": 3.35, "refractive_index_at_589_nm": 1.89, "refractive_index_at_589_nm_by_polarisation": {"along b": 1.81, "at 19° from c": 1.88, "at 24° from a": 1.97}, "birefringence_at_long_wavelengths": 0.138, "birefringence_at_589_nm": 0.154, "abbe_number": 21, "onset_of_direct_absorption_at_1_per_μm_eV": 4.11, "onset_above_band_gap_eV": 0.05, "onset_of_direct_absorption_at_10_per_μm_eV": 4.3, "direct_absorption_at_589_nm_per_μm": 0, "efficiency_of_an_ideal_solar_cell_0.5_μm_thick_by_direct_absorption_percent": 0.0}, "ground_state": {"method": "r²SCAN+rVV10", "program": "dft", "energy_above_hull_meV_per_atom": 137, "magnetic_order": "none"}, "notes_on_the_results": {"notes": ["Every transition is moved up by 0.88 eV, which makes the least direct gap 4.09 eV, as in HSE06. The band gap in HSE06 is 4.07 eV, and without phonons nothing is absorbed between the two.", "The transition across r²SCAN+rVV10's least direct gap, at Γ, is forbidden or nearly so: its Kane energy 2|p|²/m is under 0.01 eV. The first transition at that point whose mean Kane energy is 1 eV or more lies 0.79 eV higher.", "Some polarisation reaches 1 per μm at 4.09 eV, and at 4.27 eV all of them do, a spread of 0.17 eV. The first polarisation lies nearly perpendicular to the bc plane and the last at 23° from c, 76° apart.", "Up to 11 eV, the mean ε₂, smoothed by 0.1 eV, has 6 peaks, of which the lowest in energy and the most prominent are 0.77 at 4.3 eV, 5.0 at 4.9 eV, 4.0 at 5.8 eV and 4.9 at 6.3 eV."]}, "run_times": {"this_property": ["HSE06 single point with band energies (76 atoms, 12 k-points, bands at 7 k-points): 48 s on 32 vCPUs (Intel Xeon).", "r²SCAN+rVV10 single point with independent-particle optics (76 atoms, 24 k-points, 283 bands, k·p interpolation between the k-points): 33 s on 16 vCPUs (AMD EPYC).", "r²SCAN+rVV10 single point with independent-particle optics (76 atoms, 24 k-points, 1 k-point for the optics, 105 empty bands): 20 s on 16 vCPUs (AMD EPYC).", "Together these used 40 vCPU-minutes."]}}